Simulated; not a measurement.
{"material": "amorphous Si₈₉C₆N₅ at 2.272 g/cm³", "nominal_atomic_percent": {"C": 6.0, "N": 5.0, "Si": 89.0}, "how_its_cells_were_made": "Learned potentials (NEPs) cooled 6 melts of about 100 atoms (starting temperature 2200 to 2600 K) at 4.8 to 21 K/ps, at the stated density. Of several coolings of each, the amorphous one of lowest energy was annealed by the learned potential PET-MAD. The amorphous ones were 1 from NEP89 and 5 from the NEP fitted to PBEsol. VASP, in r²SCAN+rVV10 without spin, then relaxed each glass's atoms at 0 K. Springs hindered gas molecules from forming while it was hot. The density is an input. So fast a quench leaves far more dangling bonds than a real film has, and the composition may really crystallise or unmix.", "cell": "Number 3 of 6. One cell's values scatter about the glass's.", "atoms_in_the_cell": {"C": 6, "N": 4, "Si": 87}, "structure": {"method": "A learned potential's quench, last relaxed in r²SCAN+rVV10 by our DFT code.", "cubic_cell_side_angstrom": 12.341, "positions_angstrom": {"C": [[2.49, 3.7, 11.46], [3.12, 1.75, 9.05], [1.86, 4.94, 8.69], [0.7, 1.32, 11.01], [2.84, 3.32, 6.42], [7.79, 3.98, 5.54]], "N": [[1.1, 6.31, 11.2], [0.4, 2.18, 8.1], [11.98, 3.99, 10.15], [10.35, 1.64, 9.54]], "Si": [[3.21, 8.11, 8.78], [2.55, 12.19, 8.79], [1.96, 3.04, 8.03], [10.5, 9.28, 7.0], [2.14, 4.58, 5.17], [2.06, 12.12, 6.54], [3.29, 6.63, 5.22], [1.43, 7.88, 1.99], [4.08, 4.77, 11.17], [4.51, 4.09, 7.14], [10.68, 9.5, 12.15], [0.83, 6.04, 0.59], [0.17, 8.06, 6.27], [8.28, 4.12, 10.77], [10.95, 5.62, 1.16], [0.04, 1.01, 6.76], [2.68, 3.63, 3.0], [4.51, 6.15, 0.86], [8.85, 9.06, 5.28], [0.24, 1.64, 0.53], [6.52, 9.65, 12.15], [0.57, 11.94, 10.13], [4.92, 2.08, 8.31], [5.95, 4.53, 5.26], [12.19, 8.6, 3.75], [2.94, 11.44, 1.71], [1.63, 3.8, 0.83], [12.06, 2.28, 4.74], [5.95, 4.44, 1.53], [6.67, 1.0, 9.48], [8.93, 5.5, 5.73], [8.32, 7.06, 1.67], [1.74, 1.66, 3.73], [0.5, 6.36, 8.16], [3.54, 10.46, 5.67], [3.36, 6.99, 2.86], [2.5, 8.47, 6.5], [6.17, 7.81, 1.15], [4.99, 3.38, 3.33], [6.21, 11.1, 8.79], [6.12, 3.58, 11.71], [11.65, 11.05, 3.56], [2.59, 1.88, 10.88], [1.17, 7.72, 10.05], [9.36, 11.06, 10.88], [4.38, 10.57, 3.43], [12.09, 4.62, 5.15], [7.81, 10.94, 1.44], [6.29, 1.23, 11.78], [6.34, 1.6, 3.95], [10.07, 10.14, 2.01], [9.08, 0.52, 5.66], [5.71, 11.12, 6.51], [5.68, 6.92, 5.17], [4.06, 0.34, 12.26], [8.73, 2.32, 9.17], [6.45, 11.7, 3.21], [10.07, 1.62, 3.69], [10.63, 12.23, 9.32], [7.68, 7.41, 6.46], [7.67, 9.71, 9.98], [4.29, 10.36, 11.68], [11.96, 2.31, 9.71], [5.21, 8.36, 3.22], [9.55, 3.84, 0.48], [10.2, 1.67, 1.18], [8.23, 3.12, 3.9], [9.83, 7.27, 12.2], [5.33, 1.06, 6.08], [8.75, 2.74, 6.75], [3.13, 1.59, 5.61], [2.3, 9.54, 0.48], [10.64, 11.75, 7.04], [10.5, 5.78, 3.65], [4.05, 10.35, 9.39], [8.48, 0.35, 0.1], [11.08, 5.12, 9.08], [10.56, 4.3, 6.94], [3.65, 5.64, 8.85], [1.23, 4.73, 10.43], [0.54, 9.77, 11.25], [9.29, 6.23, 10.12], [0.92, 0.06, 2.28], [8.16, 4.73, 2.14], [8.74, 8.05, 8.57], [7.59, 11.06, 5.14], [9.75, 8.18, 3.3]]}}, "density": {"method": "It's an input.", "g_per_cm3": 2.27}, "pressure": {"method": "The static pressure at that density, in r²SCAN+rVV10 by our DFT code.", "known_error": "It was within 1.5 GPa of VASP's in 19 films. It depends on the quench, and isn't a prediction of a deposited film's stress.", "gpa": -4.0}, "thermal_conductivity": {"method": "Calculated by the harmonic theory of Allen and Feldman, in r²SCAN+rVV10 without spin, by our plane-wave PAW DFT code. That relaxed the cell's atoms again at its volume, to 0.003 eV/Å, and found its force constants by perturbation theory, at 500 eV and the k-point (¼, ¼, ¼). They were interpolated to 4×4×4 wavevectors. The long-ranged forces of the Born charges are left out in this cell, where the filled and empty levels at that k-point, which may be a defect's, lie within 0.5 eV, and the levels there are smeared by 0.05 eV. A mode's diffusivity sums its couplings to the others by the heat flux, and we gave that sum's delta function a Gaussian's standard deviation of 1.2 meV, which is four spacings of the lower half of the modes. The modes have Bose–Einstein statistics, and the structure is frozen at every temperature. Anharmonicity, the long free paths of sound waves, any electrons' heat and a film's interfaces are left out.", "known_error": "It failed its check, and can read far too low. For 17 films of silicon nitride, silicon and carbon at room temperature, it gave a median 0.7 of the measured value, and 0.4 to 1.0 for eight in ten. It told them apart no better than one constant does. Hydrogenated silicon came out at a third of the measured value, and a bulk diamond-like carbon at under a tenth. Three carbon films read 0.8 to 1.5 at room temperature, and 0.4 to 0.9 at 100 K.", "cautions": ["Some of these results are doubtful; see the notes after them."], "at_300_k_w_per_m_k": 0.759, "along_x_y_and_z_at_300_k_w_per_m_k": [0.78, 0.758, 0.738], "by_temperature_w_per_m_k": {"100 K": 0.447, "150 K": 0.595, "200 K": 0.679, "250 K": 0.728, "300 K": 0.759, "400 K": 0.792, "500 K": 0.809, "600 K": 0.819}, "notes_on_the_results": {"cautions": ["In this cell, halving or doubling the Gaussian changes the value at 300 K by 13%.", "In this cell, halving or doubling the Gaussian changes the value at 100 K by 21%."]}}, "run_times": ["r²SCAN+rVV10 relaxation, perturbation theory and Allen–Feldman sums in our DFT code (97 atoms): 460 s on 16 vCPUs (AMD EPYC)."]}